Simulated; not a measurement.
{"title": "H₂O breaking the Si–N back bond of (*N)₃Si(OH), on amorphous Si₃N₄ with 4.3 NH₂ and 4.3 NH per nm², at site 1", "sort": "cleavage of a back bond", "process": "chemical etching, by neutral molecules or atoms in a vacuum, with no ions, light or solvent", "equation": "(*N)₃Si(OH) + H₂O(g) → (*N)₂Si(OH)₂ + *NH", "notation": "A star marks an atom that is bound to the rest of the solid, a dot a dangling bond, and (g) one molecule or atom in the gas.", "surface": "amorphous Si₃N₄ with 4.3 NH₂ and 4.3 NH per nm². On the reacting Si atom, OH took the place of NH₂. The values are those of this slab's site 1 alone, and a glass's other sites can differ widely, even with the same formula.", "molecules": ["H₂O, water"], "series": [{"series": "A molecule breaks one of a surface atom's bonds (the etchant: H₂O; the surface: amorphous Si₃N₄ with 4.3 NH₂ and 4.3 NH per nm²; the site: 1; the bond: to *N (a back bond); the atom's end groups: (OH); the atom's bonds to the solid: 3)", "what_changes": "the proton's relay", "here": "none"}, {"series": "A molecule breaks one of a surface atom's bonds (the etchant: H₂O; the proton's relay: none; the surface: amorphous Si₃N₄ with 4.3 NH₂ and 4.3 NH per nm²; the site: 1; the bond: to *N (a back bond); the atom's bonds to the solid: 3)", "what_changes": "the atom's end groups", "here": "(OH)"}, {"series": "A molecule breaks one of a surface atom's bonds (the etchant: H₂O; the proton's relay: none; the atom's end groups: (OH); the atom's bonds to the solid: 3; the kind of bond: one to the solid)", "what_changes": "the surface and its site, and where an atom has unlike bonds the one that breaks", "here": "amorphous Si₃N₄ with 4.3 NH₂ and 4.3 NH per nm²; site 1; (*N)₃Si(OH); bond to *N (a back bond)"}, {"series": "A molecule breaks one of a surface atom's bonds (the etchant: H₂O; the proton's relay: none; the surface: amorphous Si₃N₄ with 4.3 NH₂ and 4.3 NH per nm²; the site: 1; the atom's end groups at first: (OH); the kind of bond: one to the solid; the earlier steps' gas: H₂O)", "what_changes": "the number of earlier steps on that atom", "here": "0, (*N)₃Si(OH), bond to *N (a back bond)"}], "method": {"slab": "The slab was cut from a glass that learned NEP potentials quenched from the melt, and that r²SCAN+rVV10 relaxed to zero stress. Its lower part is held, and the cut bonds there are capped with H. The learned PET-MAD-S 1.6 annealed both the glass and the slab's top, and r²SCAN+rVV10 then chose among several forms. For this record DFT relaxed all but the 39 held atoms of the slab's 104 (Si₃₁N₄₅H₂₇O), in a periodic cell of 10.73 by 10.87 Å at 87° (1.16 nm²) that is 25 Å high. The cell's sides and the held atoms' places were set beforehand, with our DFT code, another plane-wave PAW code.", "dft": "Plane-wave PAW DFT in VASP 6.6.1, with a cutoff of 500 eV, the Γ point alone, Gaussian smearing of 0.01 eV and a dipole correction. Each gas is one molecule in a box, at the same cutoff. The PAW datasets are VASP's H_GW, N_GW_new, O_GW_new and Si, whose projectors are applied in real space on slabs. Structures were converged on r²SCAN+rVV10's own forces, to 0.03 eV/Å unless a doubt says otherwise, by our optimiser, in which a learned potential only chooses the next point. Each energy is then a single point from a fresh start, with its total moment held at a whole number. Where a closed shell on a slab had orbitals that polarise easily, or a narrow gap, a start with opposed moments was tried too, and a triplet if that won, if the gap was narrow or, in r²SCAN+rVV10, if one atom had filled and empty levels close together. A molecule with a small gap was tried at other total moments. Other methods began from r²SCAN+rVV10's moments, and on a slab kept an open shell's total. The lowest state is given, and that search can miss a lower one. The values in HSE06-D3(BJ), rev-vdW-DF2 and RPBE are such single points on r²SCAN+rVV10's structures, and not those methods' own minima or saddles. RPBE has no dispersion term, so can put a state that dispersion binds, as it does a large adsorbed molecule, far too high. Short launches in RPBE start each run, seed its spins, and print the charges of r²SCAN+rVV10's orbitals, which they then hold still. Their energies and forces, of which VASP can warn, aren't used. HSE06's exact exchange is on VASP's coarser grid (PRECFOCK = Fast), which by an estimate puts about 1% of such cases off by 0.02 to 0.05 eV, or over 10% of a small value.", "search": "Paths were searched with the potential PET-MAD (PET-MAD-S 1.6, learned from r²SCAN without spin), with D3(BJ) added. From 3 choices of reacting atoms it relaxed 179 poses with the bonds half made, tried to climb from 26 of them to saddles, and drove the bonds from 16 other starts, and found 37 paths, repeats included. 5 of the lowest paths were then tried in DFT. The record gives one that runs downhill from the gas if there is one, and otherwise the lowest, preferring those without side reactions. Each saddle has a negative curvature in DFT, and was followed down on both sides. A lower path, or another reaction altogether, may exist. Any barrier between the gas and the path's start wasn't searched for in DFT. Beside those counts, a second search from 40 new starts, with another learned potential, offered DFT two further paths. The path that is given came from it. The lowest product was also sought by a second search, from new starts.", "zero_point_terms": "They are harmonic, from the vibrations of 11 atoms at and around the reacting bonds, with all the others held. DFT's are from central differences of 0.03 Å, which soften the turning of an X–H, so that a free H₂'s or HF's reads up to about 200i cm⁻¹. "}, "known_errors": ["Where 17 saddles from the same search were set against experiments, mostly for small molecules on silicon and metals, r²SCAN+rVV10's energy from the gas was off by 0.38 eV on average (70% of their mean size), and too low in 16. Against seven measured activation energies of eliminations from silanes, halodisilanes and germanes in the gas, r²SCAN+rVV10 with zero-point terms was off by 0.18 eV on average (8%), and missed our mark on the changes between like reactions (0.28 eV off, or about 100% of their mean size). On those molecules ωB97M-V (7%) and CCSD(T) (5%) met our marks. The highest step of one atom's removal didn't predict the measured activation energies of eight whole etches of Si and SiO₂, and missed our mark. Three of those, all by halogens or their atoms, had a stage for which no path to a stable product was found, and the other five were off by 0.8 eV on average (about 80%). These checks, and any counts of repeated searches, are from calculations in our DFT code, another code. The quickest 26 of 28 steps that were searched afresh in both codes had the same sort of outcome, though in one a search found only a part of the path. Their r²SCAN+rVV10 barriers and other energies differed by a mean 0.018 eV (under 2%), and by at most 0.05 eV but for two reaction energies (0.13 and 0.28 eV), whose searches probably found different products. The other 2 weren't compared.", "In a random 44 steps with a whole barrier, a harder search from another seed moved that by a mean 0.04 eV (3%), and lowered no highest saddle by over 0.05 eV, but in two it found only a barrier 0.3 or 0.5 eV (5 or 48%) higher. Of eight with a partial or stray path, it lowered one by 1.05 eV (75% of those barriers' mean). Of 11 with no barrier, it gave a saddle in one. ", "Energies are electronic ones, extrapolated to no smearing, with no zero-point, thermal or entropy terms and no spin–orbit coupling. They hold for this slab and coverage, and the slab's size wasn't varied for this case."], "doubts": ["This is one patch of 1.2 nm² of one glass, whose sites differ from each other and from other patches'. Its top has tetrahedra that share an edge, which may be unusually reactive."], "reacting_bonds": {"mechanism_searched": "The reacting Si atom gains OH, and the N atom from which it parts gains H.", "site_and_mechanism": "directly", "bonds_to_form": ["Si71–O105", "N58–H106"], "bonds_to_break": ["O105–H106", "Si71–N58"]}, "outcome": "One saddle was found on the path.", "values": [{"quantity": "barrier", "definition": "The energy of the saddle less that of the path's start.", "eV": {"r²SCAN+rVV10": 1.04, "HSE06-D3(BJ)": 1.11, "rev-vdW-DF2": 0.97, "RPBE": 1.14}, "agreement": "The slab's 3 methods with dispersion span 0.14 eV, or 13% of r²SCAN+rVV10's value.", "zero_point_term_to_add_eV": {"r²SCAN+rVV10": -0.1}}, {"quantity": "saddle's energy from the gas", "definition": "The energy of the saddle less that of the reactants apart. It's negative where the saddle lies below the gas's level.", "eV": {"r²SCAN+rVV10": 0.17, "HSE06-D3(BJ)": 0.3, "rev-vdW-DF2": 0.17, "RPBE": 0.82}, "agreement": "The slab's 3 methods with dispersion agree on the sign, and span 0.13 eV, or 76% of r²SCAN+rVV10's value. RPBE, without dispersion, has the same sign as r²SCAN+rVV10.", "zero_point_term_to_add_eV": {"r²SCAN+rVV10": 0.04}}, {"quantity": "reverse barrier", "definition": "The energy of the saddle less that of the path's end.", "eV": {"r²SCAN+rVV10": 1.89, "HSE06-D3(BJ)": 1.91, "rev-vdW-DF2": 1.69, "RPBE": 1.95}, "agreement": "The slab's 3 methods with dispersion span 0.22 eV, or 12% of r²SCAN+rVV10's value.", "zero_point_term_to_add_eV": {"r²SCAN+rVV10": -0.1}}, {"quantity": "adsorption energy", "definition": "The energy of the path's start less that of the reactants apart. It's negative where the gas binds, before it reacts. Only places near the reacting sites were searched.", "eV": {"r²SCAN+rVV10": -0.87, "HSE06-D3(BJ)": -0.81, "rev-vdW-DF2": -0.8, "RPBE": -0.32}, "agreement": "The slab's 3 methods with dispersion agree on the sign, and span 0.07 eV, or 8% of r²SCAN+rVV10's value. RPBE, without dispersion, has the same sign as r²SCAN+rVV10.", "zero_point_term_to_add_eV": {"r²SCAN+rVV10": 0.14}}, {"quantity": "reaction energy", "definition": "The energy of the path's end less that of the reactants apart. It's negative where the step releases energy. The product is the minimum in which this path ends, and may not be the lowest.", "eV": {"r²SCAN+rVV10": -1.72, "HSE06-D3(BJ)": -1.61, "rev-vdW-DF2": -1.52, "RPBE": -1.13}, "agreement": "The slab's 3 methods with dispersion agree on the sign, and span 0.20 eV, or 12% of r²SCAN+rVV10's value. RPBE, without dispersion, has the same sign as r²SCAN+rVV10.", "zero_point_term_to_add_eV": {"r²SCAN+rVV10": 0.14}}], "rate_constants": {"about": "log₁₀ of rates in s⁻¹ over one saddle at one site, by harmonic transition-state theory. Each takes its method's energies, and r²SCAN+rVV10's quantum vibrations of the atoms that the zero-point terms cover, with those under 50 cm⁻¹ raised to that. The spread is that of the methods with dispersion. It isn't the whole error, since tunnelling, other paths, anharmonic motion and the other atoms' entropy are left out. None is given where a barrier is too low for the theory, or from a molecule that the method binds by under 3kT. They haven't been checked against measurements, and aren't rates of growth or etching.", "tables": [{"of": "From the gas over the saddle. It's for a free site and an ideal gas at 1 Torr, and holds while adsorbed molecules mostly desorb again. None is given where they would mostly fill the site.", "rates": [{"celsius": 250, "log10_per_second": {"r²SCAN+rVV10": -0.5, "HSE06-D3(BJ)": -1.7, "rev-vdW-DF2": -0.5, "RPBE": -6.7}, "spread_in_decades": 1.2}, {"celsius": 600, "log10_per_second": {"r²SCAN+rVV10": 0.1, "HSE06-D3(BJ)": -0.6, "rev-vdW-DF2": 0.1, "RPBE": -3.6}, "spread_in_decades": 0.7}]}, {"of": "From the path's start over the saddle. The molecule can desorb instead, so this doesn't rank gases by how readily they react.", "rates": [{"celsius": 25, "log10_per_second": {"r²SCAN+rVV10": -3.5, "HSE06-D3(BJ)": -4.8, "rev-vdW-DF2": -2.4, "RPBE": -5.2}, "spread_in_decades": 2.4}, {"celsius": 250, "log10_per_second": {"r²SCAN+rVV10": 3.3, "HSE06-D3(BJ)": 2.6, "rev-vdW-DF2": 3.9, "RPBE": 2.3}, "spread_in_decades": 1.3}, {"celsius": 600, "log10_per_second": {"r²SCAN+rVV10": 6.9, "HSE06-D3(BJ)": 6.5, "rev-vdW-DF2": 7.3, "RPBE": null}, "spread_in_decades": 0.8}]}, {"of": "Backwards from the path's end over the saddle.", "rates": [{"celsius": 25, "log10_per_second": {"r²SCAN+rVV10": -17.9, "HSE06-D3(BJ)": -18.3, "rev-vdW-DF2": -14.6, "RPBE": -19.0}, "spread_in_decades": 3.7}, {"celsius": 250, "log10_per_second": {"r²SCAN+rVV10": -5.0, "HSE06-D3(BJ)": -5.2, "rev-vdW-DF2": -3.2, "RPBE": -5.7}, "spread_in_decades": 2.0}, {"celsius": 600, "log10_per_second": {"r²SCAN+rVV10": 1.8, "HSE06-D3(BJ)": 1.7, "rev-vdW-DF2": 2.9, "RPBE": 1.4}, "spread_in_decades": 1.2}]}]}, "notes": ["A separate search over sites and conformers found no product of this equation alone that lies more than 0.05 eV below this path's."], "states": {"about": "All of these are r²SCAN+rVV10's, unless a key names another method. An atom's number is its place in the cell, and a bonded neighbour is any atom within about 1.3 times the sum of the covalent radii, which at a saddle can be a mere contact. Energies count from the surface before the step, with any arriving gas far away. An imaginary wavenumber is from DFT's curvature along a direction that the optimiser's model gave, so its size is roughly a lower limit. Stiff vibrations are the harmonic ones above 1300 cm⁻¹, of the atoms around the reacting bonds alone. A slab's gap and edges are those of the whole thin slab at its k-points, surface states and underside included, so they aren't the material's own. Where a molecule has no bound empty level, its LUMO is a state of its box. The dipole is the whole cell's, and is positive where its positive end is on top. Bader's charges are from VASP's smooth valence density, in basins that critic2 found, and in tests lay up to 0.23 e from those of our DFT code (about 6% of Si's, and 10% of H's). ", "in_order": [{"state": "the surface before the step", "is": "a minimum", "lengths_Å": {"Si71–N58": 1.79}, "stiff_vibrations_per_cm": [3822], "bonded_neighbours_Å": {"N58": "Si41 1.75, Si61 1.76, Si71 1.79", "Si71": "O103 1.65, N66 1.73, N70 1.78, N58 1.79"}, "bader_charges_e": {"N58": -2.3, "Si71": 3.09}, "gap_eV": {"r²SCAN+rVV10": 3.79, "HSE06-D3(BJ)": 4.4}, "band_edges_from_the_vacuum_eV": {"r²SCAN+rVV10": {"highest_filled": -4.58, "lowest_empty": -0.79}, "HSE06-D3(BJ)": {"highest_filled": -5.23, "lowest_empty": -0.84}}, "dipole_e_Å": 0.45}, {"state": "the arriving gas", "is": "a molecule of H₂O", "lengths_Å": {"O105–H106": 0.96}, "stiff_vibrations_per_cm": [1629, 3778, 3882], "bonded_neighbours_Å": {"O105": "H106 0.96, H107 0.96", "H106": "O105 0.96"}, "bader_charges_e": {"O105": -1.25, "H106": 0.62}, "homo_lumo_gap_eV": {"r²SCAN+rVV10": 7.19, "HSE06-D3(BJ)": 7.95}}, {"state": "the path's start", "is": "a minimum", "energy_eV": -0.87, "lengths_Å": {"Si71–O105": 3.4, "N58–H106": 2.78, "O105–H106": 0.97, "Si71–N58": 1.81}, "stiff_vibrations_per_cm": [1685, 3295, 3370, 3598], "bonded_neighbours_Å": {"N58": "Si41 1.74, Si61 1.76, Si71 1.81", "Si71": "O103 1.63, N66 1.73, N70 1.78, N58 1.81", "O105": "H106 0.97, H107 0.99", "H106": "O105 0.97"}, "bader_charges_e": {"N58": -2.3, "Si71": 3.09, "O105": -1.33, "H106": 0.63, "sum over the atoms from the gas": -0.04}, "gap_eV": {"r²SCAN+rVV10": 3.95, "HSE06-D3(BJ)": 4.71}, "dipole_e_Å": 0.02}, {"state": "the saddle", "is": "a saddle", "energy_eV": 0.17, "lengths_Å": {"Si71–O105": 1.91, "N58–H106": 1.33, "O105–H106": 1.17, "Si71–N58": 2.1}, "angles_deg": {"H106–O105–Si71": 80, "N58–Si71–O105": 71, "O105–H106–N58": 139, "Si71–N58–H106": 70}, "imaginary_wavenumber_per_cm": 952, "stiff_vibrations_per_cm": [1481, 1740, 2922, 3788], "bonded_neighbours_Å": {"N58": "H106 1.33, Si61 1.74, Si41 1.75, Si71 2.10", "Si71": "O103 1.67, O105 1.91, N70 1.79, N66 1.79, N58 2.10", "O105": "H107 1.01, H106 1.17, Si71 1.91", "H106": "O105 1.17, N58 1.33"}, "bader_charges_e": {"N58": -2.17, "Si71": 3.08, "O105": -1.43, "H106": 0.58, "sum over the atoms from the gas": -0.19}, "gap_eV": {"r²SCAN+rVV10": 3.89, "HSE06-D3(BJ)": 4.54}, "dipole_e_Å": 0.32}, {"state": "the path's end", "is": "a minimum", "energy_eV": -1.72, "lengths_Å": {"Si71–O105": 1.65, "N58–H106": 1.01, "O105–H106": 2.02, "Si71–N58": 3.35}, "stiff_vibrations_per_cm": [3521, 3648, 3815], "bonded_neighbours_Å": {"N58": "H106 1.01, Si61 1.70, Si41 1.70", "Si71": "O105 1.65, O103 1.66, N70 1.74, N66 1.74", "O105": "H107 0.97, Si71 1.65", "H106": "N58 1.01"}, "bader_charges_e": {"N58": -2.03, "Si71": 3.15, "O105": -1.48, "H106": 0.48, "sum over the atoms from the gas": -0.34}, "gap_eV": {"r²SCAN+rVV10": 3.73, "HSE06-D3(BJ)": 4.33}, "dipole_e_Å": 0.46}]}, "structures": {"about": "Positions in Å of the reacting groups and the atoms that hold them, with the vacuum along +z. The minima and saddles are r²SCAN+rVV10's. The slab is periodic in its plane, so two bonded atoms may be printed a cell apart.", "the path's start": "Si41 10.52 0.28 10.89; N58 10.48 1.36 12.26; Si61 9.44 2.78 12.28; N66 12.94 2.70 12.57; N70 13.06 -0.02 13.32; Si71 12.00 1.41 13.24; O103 11.57 1.86 14.74; O105 9.50 0.08 15.12; H106 8.96 0.28 14.33; H107 10.04 -0.69 14.81", "the saddle": "Si41 10.51 0.30 10.91; N58 10.36 1.40 12.26; Si61 9.39 2.84 12.27; N66 12.88 2.61 12.52; N70 13.13 -0.07 13.39; Si71 12.06 1.35 13.50; O103 12.15 2.26 14.90; O105 10.64 0.42 14.37; H106 10.10 0.72 13.38; H107 10.72 -0.58 14.42", "the path's end": "Si41 10.49 0.30 10.87; N58 10.14 1.41 12.11; Si61 9.32 2.89 12.24; N66 13.02 2.63 12.65; N70 13.41 -0.14 13.44; Si71 12.94 1.45 13.94; O103 14.02 2.04 15.05; O105 11.49 1.28 14.69; H106 10.36 1.07 13.03; H107 11.23 0.35 14.79"}, "run_times": ["relaxations with the learned potential PET-MAD and D3(BJ) (104 atoms): 159 s on 8 vCPUs (AMD EPYC).", "r²SCAN+rVV10 relaxation in VASP, with the learned potential PET-MAD choosing the steps, 10 runs (104 to 107 atoms): 162 to 622 s each on 32 vCPUs (AMD EPYC, Intel Xeon).", "r²SCAN+rVV10 single point in VASP, after a rough start in RPBE, 13 runs (104 to 107 atoms): 140 to 278 s each on 32 vCPUs (AMD EPYC, Intel Xeon).", "search for the lowest product with the learned potential PET-MAD and D3(BJ) (107 atoms): 537 s on 16 vCPUs (AMD EPYC).", "search for the step's paths with the learned potential PET-MAD and D3(BJ) (107 atoms): 3,885 s on 16 vCPUs (AMD EPYC).", "starts for a second search with the learned potential PET-MAD and D3(BJ) (107 atoms): 416 s on 8 vCPUs (AMD EPYC).", "searches for saddles and their ends with a learned potential, and not DFT (107 atoms): 51 s on one shared H100.", "single points on a second search's paths with the learned potential PET-MAD and D3(BJ) (107 atoms): 163 s on 4 vCPUs (Intel Xeon).", "r²SCAN+rVV10 relaxation of a molecule in VASP, with the learned potential PET-MAD choosing the steps (3 atoms): 79 s on 8 vCPUs (AMD EPYC).", "r²SCAN+rVV10 single point of a molecule in VASP, after a rough start in RPBE (3 atoms): 91 s on 8 vCPUs (AMD EPYC).", "r²SCAN+rVV10 search for saddles and their ends in VASP, with the learned potential PET-MAD choosing the steps (107 atoms): 3,803 s on 32 vCPUs (AMD EPYC).", "first guesses at the step's saddles with the learned potential PET-MAD and D3(BJ) (107 atoms): 507 s on 16 vCPUs (AMD EPYC).", "relaxations with a learned potential, and not DFT (107 atoms): 72 s on one shared H100.", "checks of the proposed structures with the learned potential PET-MAD and D3(BJ) (107 atoms): 25 s on 8 vCPUs (AMD EPYC).", "rev-vdW-DF2 single point of a molecule in VASP, after a rough start in RPBE (3 atoms): 38 s on 8 vCPUs (Intel Xeon).", "RPBE single point of a molecule in VASP, after a rough start in RPBE (3 atoms): 19 s on 8 vCPUs (Intel Xeon).", "HSE06-D3(BJ) single point of a molecule in VASP, after a rough start in RPBE (3 atoms): 25 s on 8 vCPUs (Intel Xeon).", "rev-vdW-DF2 single point in VASP, after a rough start in RPBE, 4 runs (104 to 107 atoms): 111 to 127 s each on 16 vCPUs (AMD EPYC).", "RPBE single point in VASP, after a rough start in RPBE, 4 runs (104 to 107 atoms): 91 to 134 s each on 16 vCPUs (AMD EPYC, Intel Xeon).", "HSE06-D3(BJ) single point in VASP, after a rough start in RPBE, 4 runs (104 to 107 atoms): 141 to 209 s each on 32 vCPUs (AMD EPYC, Intel Xeon).", "r²SCAN+rVV10 force constants by finite differences in VASP, 4 runs (104 to 107 atoms): 2,749 to 6,816 s each on 32 vCPUs (AMD EPYC, Intel Xeon).", "r²SCAN+rVV10 force constants by finite differences in VASP (3 atoms): 425 s on 8 vCPUs (Intel Xeon)."]}